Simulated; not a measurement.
{"formula": "Sr2RhC2", "space_group": "P-3m1", "property": "plasma frequency and Fermi velocity", "method": {"name": "r²SCAN", "program": "The DFT code and BoltzTraP2 26.3.1", "known_error": "In our tests on 28 metals, its plasma frequencies missed the measured ones by 13% in the median and were mostly too high, most of all in the magnets Fe and FeSn, at 1.7 and 2.6 times the measured."}, "notes": ["BoltzTraP2 interpolated the bands from 578 irreducible k-points. The sums over the Fermi surface are at 300 K, without spin–orbit coupling. The plasma frequency is Drude's, unscreened. All electrons are taken to have one mean free path λ, which isn't calculated. Correlations that make electrons heavier are left out.", "These are the figures of the magnetic order that is given, and can change much with that order."], "caution": "The crystal's structure or ground state is in some doubt; see the notes after the results.", "structure": {"cell": {"a": 4.766, "c": 5.327}, "sites": [["Sr", "2d", "1/3", "2/3", 0.259], ["Rh", "1a", 0, 0, 0], ["C", "2c", 0, 0, 0.3778]], "relaxed_in": "r²SCAN", "starting_structure": "a calculated one, made by putting other elements into a structure from the Materials Project or the Crystallography Open Database and relaxing it with the learned potential PET-OMat"}, "values": {"plasma_frequency_eV": 2.9, "rms_fermi_velocity_1e5_m_per_s": 3.4, "resistivity_times_mean_free_path_1e-16_ohm_m2": 24.0, "lowest_plasma_frequency_eV": 1.88, "highest_plasma_frequency_eV": 4.26, "resistivity_times_mean_free_path_along_best_axis_1e-16_ohm_m2": 13.3, "resistivity_times_mean_free_path_along_worst_axis_1e-16_ohm_m2": 40.1, "spin_polarisation_of_current_percent": 1}, "ground_state": {"method": "r²SCAN", "program": "dft", "energy_above_hull_meV_per_atom": 0, "magnetic_order": "ferromagnetic", "kind_of_order_is_decided_in_this_method": false}, "notes_on_the_results": {"notes": ["The plasma frequency is 1.88 eV in the ab plane and 4.26 along c, with a root mean square of 2.90.", "The resistivity times λ is 40.1 × 10⁻¹⁶ Ω m² in the ab plane and 13.3 along c, with a harmonic mean of 24.0.", "The mean plasma frequency is 2.06 eV for the majority spin and 2.04 eV for the minority spin, which add in squares. In these sums the two spins have 0.36 and 0.22 states per eV and atom, with root-mean-square velocities of 3.08 and 3.87 × 10⁵ m/s. With one relaxation time, the current's spin polarisation is 1%, in favour of the majority spin.", "The remaining notes are on the crystal's structure and ground state.", "The magnetic order is undecided, since no order with opposed spins was tried. DFT often gives a metal weak moments that the real one lacks, so this one's may not be real."]}, "run_times": {"this_property": ["r²SCAN single point with band energies, 5 runs (5 atoms, 1,080 k-points, spin-polarised): from 11 s (bands at 102 k-points) to 15 s (bands at 320 k-points) on 16 vCPUs (AMD EPYC), summing to 65 s.", "BoltzTraP2, band interpolation and Boltzmann transport, 3 runs (5 atoms, 4 bands): from 4 s (102 irreducible k-points) to 6 s (578 irreducible k-points) on 4 vCPUs (AMD EPYC), summing to 14 s.", "Together these used 18 vCPU-minutes."]}}